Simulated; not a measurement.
{"formula": "Ca2Au3Zn6", "space_group": "P-62m", "property": "plasma frequency and Fermi velocity", "method": {"name": "r²SCAN", "program": "The DFT code and BoltzTraP2 26.3.1", "known_error": "In our tests on 28 metals, its plasma frequencies missed the measured ones by 13% in the median and were mostly too high, most of all in the magnets Fe and FeSn, at 1.7 and 2.6 times the measured."}, "notes": ["BoltzTraP2 interpolated the bands from 1403 irreducible k-points. The sums over the Fermi surface are at 300 K, without spin–orbit coupling. The plasma frequency is Drude's, unscreened. All electrons are taken to have one mean free path λ, which isn't calculated. Correlations that make electrons heavier are left out."], "structure": {"cell": {"a": 7.795, "c": 4.023}, "sites": [["Ca", "2c", "1/3", "2/3", 0], ["Au", "3g", 0.3939, 0, 0.5], ["Zn", "3f", 0.1867, 0, 0], ["Zn", "3g", 0.7228, 0, 0.5]], "relaxed_in": "r²SCAN", "starting_structure": "a calculated one from the Alexandria database"}, "values": {"plasma_frequency_eV": 4.97, "rms_fermi_velocity_1e5_m_per_s": 7.35, "resistivity_times_mean_free_path_1e-16_ohm_m2": 15.6, "lowest_plasma_frequency_eV": 4.3, "highest_plasma_frequency_eV": 6.1, "resistivity_times_mean_free_path_along_best_axis_1e-16_ohm_m2": 10.8, "resistivity_times_mean_free_path_along_worst_axis_1e-16_ohm_m2": 20.1}, "ground_state": {"method": "r²SCAN", "program": "dft", "energy_above_hull_meV_per_atom": 44, "magnetic_order": "none"}, "notes_on_the_results": {"notes": ["The plasma frequency is 4.30 eV in the ab plane and 6.10 along c, with a root mean square of 4.97. On their own k-mesh, these sums have 0.34 states per eV and atom at the Fermi level.", "The resistivity times λ is 20.1 × 10⁻¹⁶ Ω m² in the ab plane and 10.8 along c, with a harmonic mean of 15.6."]}, "run_times": {"this_property": ["r²SCAN single point with band energies (11 atoms, 250 k-points, bands at 49 k-points): 22 s on 4 vCPUs (AMD EPYC).", "r²SCAN single point with band energies, 8 runs (11 atoms, 250 k-points): from 15 s (bands at 108 k-points) to 55 s (bands at 1,403 k-points) on 16 vCPUs (AMD EPYC), summing to 4.4 min.", "BoltzTraP2, band interpolation and Boltzmann transport, 5 runs (11 atoms, 7 bands): from 9 s (228 irreducible k-points) to 24 s (1,403 irreducible k-points) on 4 vCPUs (AMD EPYC), summing to 66 s.", "Together these used 76 vCPU-minutes."]}}